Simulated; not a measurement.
{"formula": "TiOCl", "space_group": "Pmmn", "property": "the elastic constants, and the bulk, shear and Young's moduli", "method": {"name": "small strains, starting from the crystal as relaxed in revPBE+D3", "program": "our DFT code", "run_in": "revPBE+D3", "as_run": ["Our DFT code strained the relaxed crystal, in revPBE+D3."], "by_quantity": ["bulk modulus: revPBE+D3, Hill's mean"], "in_general": "The cell is strained slightly along each independent direction, its atoms are relaxed, and the elastic constants are read from the stresses, in the ground state's own method and magnetic order. The moduli are Hill's means for a dense polycrystal at 0 K. They say how a perfect crystal gives at first, and nothing of when it yields or breaks. Our DFT code, VASP or ABINIT gives the forces and stresses, and our own scripts fit the constants to them. Outside our DFT code they also relax the atoms, and they correct VASP's stress for its cutoff."}, "notes": ["Our DFT code strained the relaxed crystal, in revPBE+D3."], "caution": "Some of these results are doubtful; see the notes after them.", "values": {"bulk_modulus_in_GPa": 49, "shear_modulus_in_GPa": 38, "Young's_modulus_in_GPa": 91}, "structure": {"origin_choice": 2, "cell": {"a": 3.218, "b": 3.98, "c": 7.308}, "sites": [["Ti", "2a", 0.25, 0.25, 0.0963], ["O", "2b", 0.25, 0.75, 0.0853], ["Cl", "2b", 0.25, 0.75, 0.6602]], "relaxed_in": "revPBE+D3", "starting_structure": "a measured one from the Crystallography Open Database"}, "notes_on_the_results": {"notes": ["Elastic constants in GPa (atoms relaxed under strains of about 2%, x along a and y in the plane of a and b): C₁₁ = 155, C₁₂ = 9.8, C₁₃ = 21.0, C₂₂ = 262, C₂₃ = 22.3, C₃₃ = 37.7, C₄₄ = 24.9, C₅₅ = 25.4, C₆₆ = 47.8.", "A polycrystal, by Hill's mean: bulk modulus 48.7 GPa, shear modulus 38.5 GPa, Young's modulus 91.3 GPa, Poisson's ratio 0.19. The crystal is so anisotropic that the mean is only a rough guide, since Reuss's and Voigt's bounds put the bulk modulus between 35.0 and 62.3 GPa and the shear modulus between 30.5 and 46.4 GPa.", "A strain moves atoms by up to 0.06 Å, so a constant may depend on the strain's size."]}, "run_times": {"this_calculation": ["Our DFT code, revPBE+D3 relaxation in a fixed cell for the elastic constants, 7 runs (6 atoms, 3,570 k-points): from 13 s (3 steps) to 88 s (5 steps) on 16 vCPUs, summing to 6.6 min.", "Our DFT code, revPBE+D3 single point for the elastic constants (6 atoms, 3,570 k-points): 26 s on 4 vCPUs (Intel Xeon).", "Together these used 1.8 vCPU-hours."]}}